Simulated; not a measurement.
{"material": "amorphous Y₀.₆Si₀.₄O₁.₂₄N₀.₃₁ on 4H-SiC", "family": "amorphous insulators on GaN and silicon carbide", "design": {"channel": "4H-SiC", "host": "Y", "guest": "Si", "share": 0.4, "nitrogen": 0.2}, "what": "one periodic stack of amorphous Y₀.₆Si₀.₄O₁.₂₄N₀.₃₁ and 4H-SiC(0001), with two interfaces", "formula": "Y24C120H24N14O59Si136", "method": "Quenched from the melt with the learned potential PET-MAD, and partly relaxed in r²SCAN with the channel's inner planes held. The barriers use this stack's line-up, HSE06 edges for the channel, and dielectric-dependent PBE0 edges for the vibrating glass. The channel is two mirrored halves, whose backs are capped with hydrogen and face each other across a gap.", "check_against_measurements": {"summary": "Barriers for holes were compared with 18 photoemission values from three groups, mostly of simple oxides on GaN. A change of insulator within one group's values was 0.63 eV off, against 1.03 eV for predicting no change, but among the metal oxides alone it was hardly better than predicting no change. Barriers for electrons failed the same check (1.6 eV off, no better than no change), and oxynitrides, the interface's own dipole and the other properties are unchecked.", "properties": {"barrier for holes": {"bar": "missed, with an error in a change of 0.63 eV, where 0.5 was allowed and predicting no change gives 1.03", "least_change_taken_as_resolved": "0.65 eV"}}, "failed": {"barrier for electrons": "an error in a change of 1.63 eV, against a bar of 0.50 and 1.60 for predicting no change"}}, "known_limit": "Against 12 measured cases on GaN and SiC, ten of this method's conduction edges were within about 0.8 eV, as often high as low. MgO's was about 3 eV too low, and that of an oxide of Al and Ti 1.5 eV too high. So a change in the barrier for electrons between insulators was no better than predicting none.", "caveats": ["By our own rule, a cell is partly crystallised if its cations' strongest Bragg peak is over half a perfect crystal's. Glassy ones have 0.15 to 0.4 of it, and some lie between.", "The hybrid's gaps of these glasses can miss those of real films by about 2 eV either way. Silica's is 9.9 eV against a measured 8.9 (Afanas'ev and Stesmans, 2000), and MgO's barriers on GaN are 2.3 eV for holes and 0.1 for electrons, against a measured 1.2 and 2.8 (Supardan and colleagues, 2019)."], "quench_ps": 13.8, "partly_crystallised": false, "strongest_bragg_peak_of_the_cations": 0.25, "barriers_ev": {"electrons": 1.57, "holes": 0.782}, "r2scan_gap_at_one_k_point_ev": 1.533, "largest_force_left_ev_angstrom": 0.084, "structure_from_learned_potential": {"lattice_angstrom": [[9.228, 5.328, 0.0], [-9.228, 5.328, 0.0], [0.0, 0.0, 45.787]], "sites_fractional": [["Si", 0.0048, 0.5045, 0.6007], ["Si", 0.1615, 0.8318, 0.5964], ["Si", 0.003, 0.0007, 0.599], ["Si", 0.1689, 0.3313, 0.5989], ["Si", 0.3329, 0.67, 0.5998], ["Si", 0.3388, 0.1699, 0.597], ["Si", 0.5073, 0.5086, 0.5995], ["Si", 0.6659, 0.8373, 0.5964], ["Si", 0.5007, 0.003, 0.5979], ["Si", 0.6745, 0.3382, 0.5983], ["Si", 0.8319, 0.672, 0.5971], ["Si", 0.8358, 0.1662, 0.6015], ["C", 0.1674, 0.6679, 0.5847], ["C", 0.3332, 0.0003, 0.5846], ["C", 0.1695, 0.1677, 0.5847], ["C", 0.3354, 0.5013, 0.5868], ["C", 0.4972, 0.8357, 0.5843], ["C", 0.5059, 0.3391, 0.5856], ["C", 0.666, 0.6693, 0.5834], ["C", 0.8381, 0.004, 0.5854], ["C", 0.6706, 0.1683, 0.5856], ["C", 0.8383, 0.5049, 0.5854], ["C", 0.999, 0.8359, 0.5834], ["C", 0.002, 0.3344, 0.5868], ["Si", 0.1666, 0.6664, 0.5436], ["Si", 0.3333, 0.9997, 0.5431], ["Si", 0.1666, 0.1666, 0.5434], ["Si", 0.3337, 0.5002, 0.5442], ["Si", 0.4988, 0.8337, 0.5433], ["Si", 0.5013, 0.335, 0.5437], ["Si", 0.6662, 0.6666, 0.5429], ["Si", 0.8347, 0.0013, 0.5439], ["Si", 0.6679, 0.1667, 0.5438], ["Si", 0.8346, 0.5009, 0.5438], ["Si", 0.9994, 0.8339, 0.5428], ["Si", 0.0001, 0.3332, 0.5444], ["C", 0.1667, 0.5, 0.5299], ["C", 0.3333, 0.8333, 0.5299], ["C", 0.1667, 1.0, 0.5299], ["C", 0.3333, 0.3333, 0.5299], ["C", 0.5, 0.6667, 0.5299], ["C", 0.5, 0.1667, 0.5299], ["C", 0.6667, 0.5, 0.5299], ["C", 0.8333, 0.8333, 0.5299], ["C", 0.6667, 1.0, 0.5299], ["C", 0.8333, 0.3333, 0.5299], ["C", 0.0, 0.6667, 0.5299], ["C", 0.0, 0.1667, 0.5299], ["Si", 0.1667, 0.5, 0.4885], ["Si", 0.3333, 0.8333, 0.4885], ["Si", 0.1667, 1.0, 0.4885], ["Si", 0.3333, 0.3333, 0.4885], ["Si", 0.5, 0.6667, 0.4885], ["Si", 0.5, 0.1667, 0.4885], ["Si", 0.6667, 0.5, 0.4885], ["Si", 0.8333, 0.8333, 0.4885], ["Si", 0.6667, 1.0, 0.4885], ["Si", 0.8333, 0.3333, 0.4885], ["Si", 0.0, 0.6667, 0.4885], ["Si", 0.0, 0.1667, 0.4885], ["C", 0.1667, 0.6667, 0.4748], ["C", 0.3333, 0.0, 0.4748], ["C", 0.1667, 0.1667, 0.4748], ["C", 0.3333, 0.5, 0.4748], ["C", 0.5, 0.8333, 0.4748], ["C", 0.5, 0.3333, 0.4748], ["C", 0.6667, 0.6667, 0.4748], ["C", 0.8333, 0.0, 0.4748], ["C", 0.6667, 0.1667, 0.4748], ["C", 0.8333, 0.5, 0.4748], ["C", 0.0, 0.8333, 0.4748], ["C", 0.0, 0.3333, 0.4748], ["Si", 0.1667, 0.6667, 0.4335], ["Si", 0.3333, 0.0, 0.4335], ["Si", 0.1667, 0.1667, 0.4335], ["Si", 0.3333, 0.5, 0.4335], ["Si", 0.5, 0.8333, 0.4335], ["Si", 0.5, 0.3333, 0.4335], ["Si", 0.6667, 0.6667, 0.4335], ["Si", 0.8333, 0.0, 0.4335], ["Si", 0.6667, 0.1667, 0.4335], ["Si", 0.8333, 0.5, 0.4335], ["Si", 0.0, 0.8333, 0.4335], ["Si", 0.0, 0.3333, 0.4335], ["C", 1.0, 0.5, 0.4199], ["C", 0.1667, 0.8333, 0.4199], ["C", 0.0, 0.0, 0.4199], ["C", 0.1667, 0.3333, 0.4199], ["C", 0.3333, 0.6667, 0.4199], ["C", 0.3333, 0.1667, 0.4199], ["C", 0.5, 0.5, 0.4199], ["C", 0.6667, 0.8333, 0.4199], ["C", 0.5, 1.0, 0.4199], ["C", 0.6667, 0.3333, 0.4199], ["C", 0.8333, 0.6667, 0.4199], ["C", 0.8333, 0.1667, 0.4199], ["Si", 1.0, 0.5, 0.3786], ["Si", 0.1667, 0.8333, 0.3786], ["Si", 0.0, 0.0, 0.3786], ["Si", 0.1667, 0.3333, 0.3786], ["Si", 0.3333, 0.6667, 0.3786], ["Si", 0.3333, 0.1667, 0.3786], ["Si", 0.5, 0.5, 0.3786], ["Si", 0.6667, 0.8333, 0.3786], ["Si", 0.5, 1.0, 0.3786], ["Si", 0.6667, 0.3333, 0.3786], ["Si", 0.8333, 0.6667, 0.3786], ["Si", 0.8333, 0.1667, 0.3786], ["C", 0.1667, 0.6667, 0.3648], ["C", 0.3333, 0.0, 0.3648], ["C", 0.1667, 0.1667, 0.3648], ["C", 0.3333, 0.5, 0.3648], ["C", 0.5, 0.8333, 0.3648], ["C", 0.5, 0.3333, 0.3648], ["C", 0.6667, 0.6667, 0.3648], ["C", 0.8333, 0.0, 0.3648], ["C", 0.6667, 0.1667, 0.3648], ["C", 0.8333, 0.5, 0.3648], ["C", 0.0, 0.8333, 0.3648], ["C", 0.0, 0.3333, 0.3648], ["H", 0.1667, 0.6667, 0.3414], ["H", 0.3333, 0.0, 0.3414], ["H", 0.1667, 0.1667, 0.3414], ["H", 0.3333, 0.5, 0.3414], ["H", 0.5, 0.8333, 0.3414], ["H", 0.5, 0.3333, 0.3414], ["H", 0.6667, 0.6667, 0.3414], ["H", 0.8333, 0.0, 0.3414], ["H", 0.6667, 0.1667, 0.3414], ["H", 0.8333, 0.5, 0.3414], ["H", 0.0, 0.8333, 0.3414], ["H", 0.0, 0.3333, 0.3414], ["Si", 0.9971, 0.5027, 0.0015], ["Si", 0.1656, 0.8339, 0.9996], ["Si", 0.9996, 0.999, 0.9983], ["Si", 0.1672, 0.3324, 0.0012], ["Si", 0.3181, 0.6595, 0.9984], ["Si", 0.3326, 0.1753, 0.9982], ["Si", 0.4987, 0.5021, 0.0019], ["Si", 0.6671, 0.8321, 0.9984], ["Si", 0.4995, 0.0025, 0.0069], ["Si", 0.6642, 0.3342, 0.0005], ["Si", 0.8343, 0.6697, 0.9998], ["Si", 0.8358, 0.1669, 0.9945], ["C", 0.1643, 0.6687, 0.0149], ["C", 0.3334, 0.0062, 0.0123], ["C", 0.1655, 0.1654, 0.0139], ["C", 0.332, 0.5029, 0.0142], ["C", 0.4943, 0.83, 0.011], ["C", 0.498, 0.3345, 0.0142], ["C", 0.6659, 0.6678, 0.0137], ["C", 0.8314, 0.0003, 0.0119], ["C", 0.6692, 0.1674, 0.0127], ["C", 0.8296, 0.5001, 0.014], ["C", 0.0003, 0.8342, 0.014], ["C", 0.9985, 0.3327, 0.0123], ["Si", 0.1661, 0.6667, 0.0554], ["Si", 0.3326, 0.0017, 0.0552], ["Si", 0.1663, 0.1661, 0.0548], ["Si", 0.3327, 0.5007, 0.0552], ["Si", 0.499, 0.832, 0.0549], ["Si", 0.4993, 0.3335, 0.0552], ["Si", 0.6673, 0.6673, 0.055], ["Si", 0.8336, 0.0005, 0.0537], ["Si", 0.6684, 0.1673, 0.0551], ["Si", 0.8327, 0.5006, 0.0551], ["Si", 0.9997, 0.8332, 0.0548], ["Si", 0.9993, 0.3322, 0.0543], ["C", 0.1667, 0.5, 0.0686], ["C", 0.3333, 0.8333, 0.0686], ["C", 0.1667, 1.0, 0.0686], ["C", 0.3333, 0.3333, 0.0686], ["C", 0.5, 0.6667, 0.0686], ["C", 0.5, 0.1667, 0.0686], ["C", 0.6667, 0.5, 0.0686], ["C", 0.8333, 0.8333, 0.0686], ["C", 0.6667, 1.0, 0.0686], ["C", 0.8333, 0.3333, 0.0686], ["C", 0.0, 0.6667, 0.0686], ["C", 0.0, 0.1667, 0.0686], ["Si", 0.1667, 0.5, 0.11], ["Si", 0.3333, 0.8333, 0.11], ["Si", 0.1667, 1.0, 0.11], ["Si", 0.3333, 0.3333, 0.11], ["Si", 0.5, 0.6667, 0.11], ["Si", 0.5, 0.1667, 0.11], ["Si", 0.6667, 0.5, 0.11], ["Si", 0.8333, 0.8333, 0.11], ["Si", 0.6667, 1.0, 0.11], ["Si", 0.8333, 0.3333, 0.11], ["Si", 0.0, 0.6667, 0.11], ["Si", 0.0, 0.1667, 0.11], ["C", 0.1667, 0.6667, 0.1238], ["C", 0.3333, 0.0, 0.1238], ["C", 0.1667, 0.1667, 0.1238], ["C", 0.3333, 0.5, 0.1238], ["C", 0.5, 0.8333, 0.1238], ["C", 0.5, 0.3333, 0.1238], ["C", 0.6667, 0.6667, 0.1238], ["C", 0.8333, 0.0, 0.1238], ["C", 0.6667, 0.1667, 0.1238], ["C", 0.8333, 0.5, 0.1238], ["C", 0.0, 0.8333, 0.1238], ["C", 0.0, 0.3333, 0.1238], ["Si", 0.1667, 0.6667, 0.165], ["Si", 0.3333, 0.0, 0.165], ["Si", 0.1667, 0.1667, 0.165], ["Si", 0.3333, 0.5, 0.165], ["Si", 0.5, 0.8333, 0.165], ["Si", 0.5, 0.3333, 0.165], ["Si", 0.6667, 0.6667, 0.165], ["Si", 0.8333, 0.0, 0.165], ["Si", 0.6667, 0.1667, 0.165], ["Si", 0.8333, 0.5, 0.165], ["Si", 0.0, 0.8333, 0.165], ["Si", 0.0, 0.3333, 0.165], ["C", 1.0, 0.5, 0.1786], ["C", 0.1667, 0.8333, 0.1786], ["C", 0.0, 0.0, 0.1786], ["C", 0.1667, 0.3333, 0.1786], ["C", 0.3333, 0.6667, 0.1786], ["C", 0.3333, 0.1667, 0.1786], ["C", 0.5, 0.5, 0.1786], ["C", 0.6667, 0.8333, 0.1786], ["C", 0.5, 1.0, 0.1786], ["C", 0.6667, 0.3333, 0.1786], ["C", 0.8333, 0.6667, 0.1786], ["C", 0.8333, 0.1667, 0.1786], ["Si", 1.0, 0.5, 0.22], ["Si", 0.1667, 0.8333, 0.22], ["Si", 0.0, 0.0, 0.22], ["Si", 0.1667, 0.3333, 0.22], ["Si", 0.3333, 0.6667, 0.22], ["Si", 0.3333, 0.1667, 0.22], ["Si", 0.5, 0.5, 0.22], ["Si", 0.6667, 0.8333, 0.22], ["Si", 0.5, 1.0, 0.22], ["Si", 0.6667, 0.3333, 0.22], ["Si", 0.8333, 0.6667, 0.22], ["Si", 0.8333, 0.1667, 0.22], ["C", 0.1667, 0.6667, 0.2337], ["C", 0.3333, 0.0, 0.2337], ["C", 0.1667, 0.1667, 0.2337], ["C", 0.3333, 0.5, 0.2337], ["C", 0.5, 0.8333, 0.2337], ["C", 0.5, 0.3333, 0.2337], ["C", 0.6667, 0.6667, 0.2337], ["C", 0.8333, 0.0, 0.2337], ["C", 0.6667, 0.1667, 0.2337], ["C", 0.8333, 0.5, 0.2337], ["C", 0.0, 0.8333, 0.2337], ["C", 0.0, 0.3333, 0.2337], ["H", 0.1667, 0.6667, 0.2571], ["H", 0.3333, 0.0, 0.2571], ["H", 0.1667, 0.1667, 0.2571], ["H", 0.3333, 0.5, 0.2571], ["H", 0.5, 0.8333, 0.2571], ["H", 0.5, 0.3333, 0.2571], ["H", 0.6667, 0.6667, 0.2571], ["H", 0.8333, 0.0, 0.2571], ["H", 0.6667, 0.1667, 0.2571], ["H", 0.8333, 0.5, 0.2571], ["H", 0.0, 0.8333, 0.2571], ["H", 0.0, 0.3333, 0.2571], ["N", 0.995, 0.7787, 0.6848], ["Y", 0.283, 0.4295, 0.8197], ["O", 0.4525, 0.8252, 0.6854], ["O", 0.0653, 0.426, 0.8242], ["O", 0.654, 0.3278, 0.9658], ["O", 0.7568, 0.7374, 0.741], ["Y", 0.635, 0.7885, 0.8468], ["O", 0.2651, 0.9731, 0.7983], ["O", 0.5322, 0.5363, 0.6361], ["O", 0.4439, 0.7002, 0.914], ["O", 0.5672, 0.5929, 0.885], ["O", 0.5746, 0.3723, 0.916], ["Y", 0.5898, 0.2869, 0.786], ["O", 0.1902, 0.5431, 0.6901], ["O", 0.6576, 0.3602, 0.7365], ["Si", 0.6421, 0.5497, 0.815], ["Y", 0.418, 0.6096, 0.6753], ["O", 0.8243, 0.3562, 0.6868], ["Si", 0.1311, 0.5681, 0.9422], ["Si", 0.4204, 0.0938, 0.6549], ["O", 0.496, 0.0206, 0.6347], ["O", 0.4163, 0.85, 0.8141], ["O", 0.1836, 0.6962, 0.7825], ["Y", 0.0241, 0.8423, 0.9356], ["O", 0.7235, 0.8895, 0.8977], ["Si", 0.5318, 0.9064, 0.7865], ["O", 0.3246, 0.6687, 0.635], ["Y", 0.8344, 0.6028, 0.72], ["Y", 0.5313, 0.5909, 0.7571], ["N", 0.8195, 0.3633, 0.918], ["N", 0.0953, 0.649, 0.9133], ["O", 0.6859, 0.3419, 0.6339], ["N", 0.7594, 0.6784, 0.8387], ["Y", 0.808, 0.2774, 0.7374], ["O", 0.5604, 0.1103, 0.9261], ["Si", 0.695, 0.3596, 0.669], ["O", 0.0016, 0.5219, 0.9665], ["O", 0.1291, 0.2013, 0.8114], ["Y", 0.1948, 0.5979, 0.74], ["N", 0.8449, 0.6573, 0.9055], ["O", 0.2103, 0.1793, 0.6843], ["N", 0.5447, 0.3771, 0.8282], ["Y", 0.7542, 0.9337, 0.749], ["O", 0.3082, 0.9786, 0.6772], ["Si", 0.913, 0.2731, 0.9288], ["O", 0.2181, 0.7953, 0.7207], ["Y", 0.1533, 0.9742, 0.7111], ["O", 0.9107, 0.1624, 0.7647], ["Y", 0.4507, 0.9542, 0.7259], ["Y", 0.9647, 0.7787, 0.8619], ["Si", 0.4025, 0.5572, 0.8941], ["O", 0.1299, 0.8193, 0.6322], ["O", 0.1809, 0.39, 0.7607], ["O", 0.9131, 0.17, 0.9015], ["Y", 0.1329, 0.5724, 0.8645], ["O", 0.8333, 0.6792, 0.9645], ["O", 0.653, 0.8436, 0.6306], ["Si", 0.6436, 0.2833, 0.9314], ["O", 0.3426, 0.4108, 0.9165], ["O", 0.4847, 0.4913, 0.9654], ["Y", 0.2396, 0.1389, 0.7798], ["O", 0.8049, 0.3112, 0.7923], ["O", 0.4247, 0.3463, 0.7672], ["O", 0.0079, 0.9946, 0.9635], ["N", 0.1235, 0.7383, 0.8358], ["O", 0.5242, 0.6083, 0.8068], ["Si", 0.9903, 0.8253, 0.6502], ["Si", 0.3369, 0.3539, 0.9494], ["O", 0.0023, 0.9665, 0.8918], ["Y", 0.2047, 0.737, 0.6708], ["O", 0.7301, 0.542, 0.7859], ["O", 0.5443, 0.2048, 0.6784], ["O", 0.6895, 0.9389, 0.8002], ["O", 0.005, 0.2764, 0.715], ["O", 0.3397, 0.2083, 0.962], ["Si", 0.1845, 0.1591, 0.6497], ["O", 0.5585, 0.0595, 0.7714], ["Si", 0.9111, 0.5418, 0.9054], ["O", 0.0897, 0.1032, 0.7423], ["Si", 0.2449, 0.8193, 0.8089], ["N", 0.6719, 0.4945, 0.6811], ["O", 0.7, 0.0458, 0.7153], ["Y", 0.6708, 0.9604, 0.668], ["N", 0.8296, 0.165, 0.9579], ["Y", 0.6577, 0.64, 0.9314], ["O", 0.8492, 0.0202, 0.8515], ["O", 0.1798, 0.8404, 0.9649], ["Si", 0.6857, 0.6246, 0.6576], ["Si", 0.8842, 0.0197, 0.8866], ["O", 0.8978, 0.5141, 0.8683], ["O", 0.8369, 0.1636, 0.6377], ["Y", 0.0126, 0.3507, 0.6683], ["Y", 0.9136, 0.1881, 0.8141], ["O", 0.0166, 0.5075, 0.6362], ["O", 0.1954, 0.338, 0.9661], ["N", 0.3389, 0.1685, 0.6348], ["N", 0.0294, 0.0006, 0.6379], ["Y", 0.9586, 0.5401, 0.7983], ["O", 0.4274, 0.5047, 0.7156], ["N", 0.3213, 0.5406, 0.8621], ["O", 0.9606, 0.5178, 0.7458], ["N", 0.494, 0.7928, 0.7567], ["Y", 0.4533, 0.3143, 0.7158], ["Y", 0.6536, 0.4538, 0.8717], ["O", 0.169, 0.3007, 0.6362], ["O", 0.2818, 0.639, 0.9627], ["O", 0.6523, 0.8149, 0.963], ["O", 0.3512, 0.097, 0.7359], ["Y", 0.5965, 0.9307, 0.9302], ["Si", 0.0619, 0.2417, 0.7449], ["O", 0.0831, 0.4085, 0.9273], ["O", 0.6661, 0.7391, 0.6779], ["N", 0.8315, 0.6967, 0.6342]]}, "structure_after_r2scan": {"lattice_angstrom": [[9.228, 5.328, 0.0], [-9.228, 5.328, 0.0], [0.0, 0.0, 45.787]], "sites_fractional": [["Si", 0.0046, 0.5017, 0.6009], ["Si", 0.1612, 0.829, 0.5964], ["Si", 0.0018, 0.9977, 0.599], ["Si", 0.169, 0.3286, 0.5991], ["Si", 0.333, 0.6673, 0.6], ["Si", 0.3384, 0.1671, 0.5972], ["Si", 0.507, 0.5062, 0.5994], ["Si", 0.6656, 0.8348, 0.5965], ["Si", 0.5, 0.0004, 0.5977], ["Si", 0.6736, 0.3356, 0.5983], ["Si", 0.8312, 0.6691, 0.597], ["Si", 0.8343, 0.1632, 0.6014], ["C", 0.1674, 0.6656, 0.5848], ["C", 0.3325, 0.9978, 0.5845], ["C", 0.1692, 0.1653, 0.5848], ["C", 0.335, 0.4987, 0.5868], ["C", 0.4971, 0.8336, 0.5843], ["C", 0.5053, 0.3367, 0.5856], ["C", 0.6657, 0.6673, 0.5833], ["C", 0.8373, 0.0015, 0.5852], ["C", 0.6694, 0.1662, 0.5856], ["C", 0.8377, 0.5023, 0.5854], ["C", 0.9987, 0.8334, 0.5834], ["C", 0.0019, 0.3318, 0.587], ["Si", 0.1667, 0.6661, 0.5437], ["Si", 0.3331, 0.9991, 0.5432], ["Si", 0.1665, 0.1662, 0.5435], ["Si", 0.3336, 0.4998, 0.5443], ["Si", 0.4986, 0.8333, 0.5435], ["Si", 0.5013, 0.3346, 0.5438], ["Si", 0.6661, 0.6663, 0.543], ["Si", 0.8346, 0.0008, 0.5439], ["Si", 0.6677, 0.1663, 0.5439], ["Si", 0.8346, 0.5005, 0.5439], ["Si", 0.9992, 0.8334, 0.5429], ["Si", 0.0001, 0.3328, 0.5446], ["C", 0.1667, 0.5, 0.5299], ["C", 0.3333, 0.8333, 0.5299], ["C", 0.1667, 1.0, 0.5299], ["C", 0.3333, 0.3333, 0.5299], ["C", 0.5, 0.6667, 0.5299], ["C", 0.5, 0.1667, 0.5299], ["C", 0.6667, 0.5, 0.5299], ["C", 0.8333, 0.8333, 0.5299], ["C", 0.6667, 1.0, 0.5299], ["C", 0.8333, 0.3333, 0.5299], ["C", 0.0, 0.6667, 0.5299], ["C", 0.0, 0.1667, 0.5299], ["Si", 0.1667, 0.5, 0.4885], ["Si", 0.3333, 0.8333, 0.4885], ["Si", 0.1667, 1.0, 0.4885], ["Si", 0.3333, 0.3333, 0.4885], ["Si", 0.5, 0.6667, 0.4885], ["Si", 0.5, 0.1667, 0.4885], ["Si", 0.6667, 0.5, 0.4885], ["Si", 0.8333, 0.8333, 0.4885], ["Si", 0.6667, 1.0, 0.4885], ["Si", 0.8333, 0.3333, 0.4885], ["Si", 0.0, 0.6667, 0.4885], ["Si", 0.0, 0.1667, 0.4885], ["C", 0.1667, 0.6667, 0.4748], ["C", 0.3333, 0.0, 0.4748], ["C", 0.1667, 0.1667, 0.4748], ["C", 0.3333, 0.5, 0.4748], ["C", 0.5, 0.8333, 0.4748], ["C", 0.5, 0.3333, 0.4748], ["C", 0.6667, 0.6667, 0.4748], ["C", 0.8333, 0.0, 0.4748], ["C", 0.6667, 0.1667, 0.4748], ["C", 0.8333, 0.5, 0.4748], ["C", 0.0, 0.8333, 0.4748], ["C", 0.0, 0.3333, 0.4748], ["Si", 0.1667, 0.6667, 0.4335], ["Si", 0.3333, 0.0, 0.4335], ["Si", 0.1667, 0.1667, 0.4335], ["Si", 0.3333, 0.5, 0.4335], ["Si", 0.5, 0.8333, 0.4335], ["Si", 0.5, 0.3333, 0.4335], ["Si", 0.6667, 0.6667, 0.4335], ["Si", 0.8333, 0.0, 0.4335], ["Si", 0.6667, 0.1667, 0.4335], ["Si", 0.8333, 0.5, 0.4335], ["Si", 0.0, 0.8333, 0.4335], ["Si", 0.0, 0.3333, 0.4335], ["C", 1.0, 0.5, 0.4199], ["C", 0.1667, 0.8333, 0.4199], ["C", 0.0, 0.0, 0.4199], ["C", 0.1667, 0.3333, 0.4199], ["C", 0.3333, 0.6667, 0.4199], ["C", 0.3333, 0.1667, 0.4199], ["C", 0.5, 0.5, 0.4199], ["C", 0.6667, 0.8333, 0.4199], ["C", 0.5, 1.0, 0.4199], ["C", 0.6667, 0.3333, 0.4199], ["C", 0.8333, 0.6667, 0.4199], ["C", 0.8333, 0.1667, 0.4199], ["Si", 1.0, 0.5, 0.3786], ["Si", 0.1667, 0.8333, 0.3786], ["Si", 0.0, 0.0, 0.3786], ["Si", 0.1667, 0.3333, 0.3786], ["Si", 0.3333, 0.6667, 0.3786], ["Si", 0.3333, 0.1667, 0.3786], ["Si", 0.5, 0.5, 0.3786], ["Si", 0.6667, 0.8333, 0.3786], ["Si", 0.5, 1.0, 0.3786], ["Si", 0.6667, 0.3333, 0.3786], ["Si", 0.8333, 0.6667, 0.3786], ["Si", 0.8333, 0.1667, 0.3786], ["C", 0.1667, 0.6667, 0.3648], ["C", 0.3333, 0.0, 0.3648], ["C", 0.1667, 0.1667, 0.3648], ["C", 0.3333, 0.5, 0.3648], ["C", 0.5, 0.8333, 0.3648], ["C", 0.5, 0.3333, 0.3648], ["C", 0.6667, 0.6667, 0.3648], ["C", 0.8333, 0.0, 0.3648], ["C", 0.6667, 0.1667, 0.3648], ["C", 0.8333, 0.5, 0.3648], ["C", 0.0, 0.8333, 0.3648], ["C", 0.0, 0.3333, 0.3648], ["H", 0.1667, 0.6667, 0.3414], ["H", 0.3333, 0.0, 0.3414], ["H", 0.1667, 0.1667, 0.3414], ["H", 0.3333, 0.5, 0.3414], ["H", 0.5, 0.8333, 0.3414], ["H", 0.5, 0.3333, 0.3414], ["H", 0.6667, 0.6667, 0.3414], ["H", 0.8333, 0.0, 0.3414], ["H", 0.6667, 0.1667, 0.3414], ["H", 0.8333, 0.5, 0.3414], ["H", 0.0, 0.8333, 0.3414], ["H", 0.0, 0.3333, 0.3414], ["Si", 0.9976, 0.501, 0.0014], ["Si", 0.1655, 0.8323, 0.9996], ["Si", 0.9988, 0.9971, 0.9981], ["Si", 0.1669, 0.331, 0.0013], ["Si", 0.3186, 0.6584, 0.9984], ["Si", 0.3318, 0.1728, 0.9988], ["Si", 0.4983, 0.4999, 0.002], ["Si", 0.6654, 0.83, 0.9978], ["Si", 0.4996, 0.0023, 0.0065], ["Si", 0.6642, 0.3326, 0.0007], ["Si", 0.8335, 0.6681, 0.9998], ["Si", 0.8369, 0.166, 0.9953], ["C", 0.1644, 0.6672, 0.0148], ["C", 0.333, 0.0044, 0.0126], ["C", 0.1643, 0.1637, 0.014], ["C", 0.3321, 0.5019, 0.0142], ["C", 0.4941, 0.8295, 0.0109], ["C", 0.4983, 0.3331, 0.0144], ["C", 0.6651, 0.6665, 0.0136], ["C", 0.8305, 0.9977, 0.0118], ["C", 0.669, 0.1665, 0.0131], ["C", 0.8301, 0.499, 0.0139], ["C", 1.0, 0.8327, 0.014], ["C", 0.9994, 0.3325, 0.0128], ["Si", 0.166, 0.6663, 0.0552], ["Si", 0.3326, 0.0014, 0.0552], ["Si", 0.166, 0.1657, 0.0547], ["Si", 0.3325, 0.5005, 0.0551], ["Si", 0.4989, 0.832, 0.0549], ["Si", 0.4993, 0.3333, 0.0552], ["Si", 0.6672, 0.6671, 0.0548], ["Si", 0.8333, 0.9996, 0.0535], ["Si", 0.6681, 0.1669, 0.0551], ["Si", 0.8328, 0.5004, 0.0549], ["Si", 0.9996, 0.8328, 0.0546], ["Si", 0.9997, 0.3322, 0.0543], ["C", 0.1667, 0.5, 0.0686], ["C", 0.3333, 0.8333, 0.0686], ["C", 0.1667, 1.0, 0.0686], ["C", 0.3333, 0.3333, 0.0686], ["C", 0.5, 0.6667, 0.0686], ["C", 0.5, 0.1667, 0.0686], ["C", 0.6667, 0.5, 0.0686], ["C", 0.8333, 0.8333, 0.0686], ["C", 0.6667, 1.0, 0.0686], ["C", 0.8333, 0.3333, 0.0686], ["C", 0.0, 0.6667, 0.0686], ["C", 0.0, 0.1667, 0.0686], ["Si", 0.1667, 0.5, 0.11], ["Si", 0.3333, 0.8333, 0.11], ["Si", 0.1667, 1.0, 0.11], ["Si", 0.3333, 0.3333, 0.11], ["Si", 0.5, 0.6667, 0.11], ["Si", 0.5, 0.1667, 0.11], ["Si", 0.6667, 0.5, 0.11], ["Si", 0.8333, 0.8333, 0.11], ["Si", 0.6667, 1.0, 0.11], ["Si", 0.8333, 0.3333, 0.11], ["Si", 0.0, 0.6667, 0.11], ["Si", 0.0, 0.1667, 0.11], ["C", 0.1667, 0.6667, 0.1238], ["C", 0.3333, 0.0, 0.1238], ["C", 0.1667, 0.1667, 0.1238], ["C", 0.3333, 0.5, 0.1238], ["C", 0.5, 0.8333, 0.1238], ["C", 0.5, 0.3333, 0.1238], ["C", 0.6667, 0.6667, 0.1238], ["C", 0.8333, 0.0, 0.1238], ["C", 0.6667, 0.1667, 0.1238], ["C", 0.8333, 0.5, 0.1238], ["C", 0.0, 0.8333, 0.1238], ["C", 0.0, 0.3333, 0.1238], ["Si", 0.1667, 0.6667, 0.165], ["Si", 0.3333, 0.0, 0.165], ["Si", 0.1667, 0.1667, 0.165], ["Si", 0.3333, 0.5, 0.165], ["Si", 0.5, 0.8333, 0.165], ["Si", 0.5, 0.3333, 0.165], ["Si", 0.6667, 0.6667, 0.165], ["Si", 0.8333, 0.0, 0.165], ["Si", 0.6667, 0.1667, 0.165], ["Si", 0.8333, 0.5, 0.165], ["Si", 0.0, 0.8333, 0.165], ["Si", 0.0, 0.3333, 0.165], ["C", 1.0, 0.5, 0.1786], ["C", 0.1667, 0.8333, 0.1786], ["C", 0.0, 0.0, 0.1786], ["C", 0.1667, 0.3333, 0.1786], ["C", 0.3333, 0.6667, 0.1786], ["C", 0.3333, 0.1667, 0.1786], ["C", 0.5, 0.5, 0.1786], ["C", 0.6667, 0.8333, 0.1786], ["C", 0.5, 1.0, 0.1786], ["C", 0.6667, 0.3333, 0.1786], ["C", 0.8333, 0.6667, 0.1786], ["C", 0.8333, 0.1667, 0.1786], ["Si", 1.0, 0.5, 0.22], ["Si", 0.1667, 0.8333, 0.22], ["Si", 0.0, 0.0, 0.22], ["Si", 0.1667, 0.3333, 0.22], ["Si", 0.3333, 0.6667, 0.22], ["Si", 0.3333, 0.1667, 0.22], ["Si", 0.5, 0.5, 0.22], ["Si", 0.6667, 0.8333, 0.22], ["Si", 0.5, 1.0, 0.22], ["Si", 0.6667, 0.3333, 0.22], ["Si", 0.8333, 0.6667, 0.22], ["Si", 0.8333, 0.1667, 0.22], ["C", 0.1667, 0.6667, 0.2337], ["C", 0.3333, 0.0, 0.2337], ["C", 0.1667, 0.1667, 0.2337], ["C", 0.3333, 0.5, 0.2337], ["C", 0.5, 0.8333, 0.2337], ["C", 0.5, 0.3333, 0.2337], ["C", 0.6667, 0.6667, 0.2337], ["C", 0.8333, 0.0, 0.2337], ["C", 0.6667, 0.1667, 0.2337], ["C", 0.8333, 0.5, 0.2337], ["C", 0.0, 0.8333, 0.2337], ["C", 0.0, 0.3333, 0.2337], ["H", 0.1667, 0.6667, 0.2571], ["H", 0.3333, 0.0, 0.2571], ["H", 0.1667, 0.1667, 0.2571], ["H", 0.3333, 0.5, 0.2571], ["H", 0.5, 0.8333, 0.2571], ["H", 0.5, 0.3333, 0.2571], ["H", 0.6667, 0.6667, 0.2571], ["H", 0.8333, 0.0, 0.2571], ["H", 0.6667, 0.1667, 0.2571], ["H", 0.8333, 0.5, 0.2571], ["H", 0.0, 0.8333, 0.2571], ["H", 0.0, 0.3333, 0.2571], ["N", 0.9941, 0.771, 0.6843], ["Y", 0.2703, 0.414, 0.8168], ["O", 0.4467, 0.8119, 0.6859], ["O", 0.0563, 0.4087, 0.8234], ["O", 0.6544, 0.3248, 0.966], ["O", 0.7599, 0.7259, 0.7405], ["Y", 0.633, 0.7719, 0.8464], ["O", 0.2661, 0.9566, 0.7984], ["O", 0.5314, 0.5306, 0.636], ["O", 0.4224, 0.6837, 0.9097], ["O", 0.5617, 0.5803, 0.8843], ["O", 0.5709, 0.3587, 0.9163], ["Y", 0.5869, 0.2707, 0.7861], ["O", 0.1874, 0.5313, 0.6899], ["O", 0.6547, 0.35, 0.7363], ["Si", 0.6435, 0.5345, 0.8152], ["Y", 0.4145, 0.5974, 0.6758], ["O", 0.8222, 0.3506, 0.6867], ["Si", 0.1326, 0.5621, 0.9419], ["Si", 0.4175, 0.0863, 0.6551], ["O", 0.494, 0.0147, 0.6347], ["O", 0.4175, 0.8331, 0.8143], ["O", 0.1839, 0.6789, 0.7827], ["Y", 0.0221, 0.836, 0.9356], ["O", 0.7164, 0.8743, 0.8991], ["Si", 0.5313, 0.8888, 0.7863], ["O", 0.3253, 0.6643, 0.6352], ["Y", 0.8367, 0.5913, 0.7197], ["Y", 0.5364, 0.5768, 0.7577], ["N", 0.8174, 0.3516, 0.9181], ["N", 0.0942, 0.6407, 0.9132], ["O", 0.6859, 0.3378, 0.6338], ["N", 0.7609, 0.6653, 0.8386], ["Y", 0.8047, 0.2653, 0.7374], ["O", 0.558, 0.098, 0.9282], ["Si", 0.6926, 0.354, 0.6689], ["O", 0.0046, 0.5182, 0.9663], ["O", 0.1215, 0.184, 0.8102], ["Y", 0.1942, 0.5834, 0.7399], ["N", 0.8409, 0.6438, 0.9055], ["O", 0.2066, 0.1681, 0.6846], ["N", 0.5561, 0.3621, 0.8283], ["Y", 0.7528, 0.9204, 0.7478], ["O", 0.3089, 0.9695, 0.6777], ["Si", 0.913, 0.2639, 0.9292], ["O", 0.2119, 0.7804, 0.7209], ["Y", 0.1502, 0.9607, 0.7113], ["O", 0.9061, 0.1474, 0.7641], ["Y", 0.4459, 0.9387, 0.7265], ["Y", 0.9651, 0.7634, 0.8621], ["Si", 0.3937, 0.5366, 0.8923], ["O", 0.1293, 0.8147, 0.6322], ["O", 0.1758, 0.3747, 0.7608], ["O", 0.9111, 0.1572, 0.9023], ["Y", 0.131, 0.556, 0.8648], ["O", 0.8309, 0.6769, 0.9645], ["O", 0.6531, 0.8388, 0.6306], ["Si", 0.6427, 0.273, 0.9321], ["O", 0.343, 0.4006, 0.9168], ["O", 0.4836, 0.4859, 0.9655], ["Y", 0.2349, 0.1189, 0.7798], ["O", 0.8023, 0.296, 0.7909], ["O", 0.4183, 0.3287, 0.7677], ["O", 0.0066, 0.9891, 0.9634], ["N", 0.1253, 0.7231, 0.8362], ["O", 0.5223, 0.5895, 0.8074], ["Si", 0.9895, 0.8204, 0.65], ["Si", 0.336, 0.347, 0.9499], ["O", 0.9947, 0.9519, 0.8919], ["Y", 0.2018, 0.7262, 0.6705], ["O", 0.7262, 0.5295, 0.7851], ["O", 0.5421, 0.1995, 0.6783], ["O", 0.6901, 0.9235, 0.7997], ["O", 0.0019, 0.2622, 0.7145], ["O", 0.3383, 0.2027, 0.9626], ["Si", 0.1828, 0.1524, 0.6499], ["O", 0.5554, 0.0413, 0.7716], ["Si", 0.9105, 0.531, 0.9056], ["O", 0.086, 0.0886, 0.7424], ["Si", 0.2459, 0.8027, 0.809], ["N", 0.6718, 0.4901, 0.6809], ["O", 0.6947, 0.0339, 0.715], ["Y", 0.6639, 0.9514, 0.6679], ["N", 0.8364, 0.1663, 0.9592], ["Y", 0.6561, 0.6279, 0.931], ["O", 0.8385, 0.0052, 0.8524], ["O", 0.1796, 0.8387, 0.9649], ["Si", 0.6852, 0.6203, 0.6576], ["Si", 0.8763, 0.0051, 0.8874], ["O", 0.8985, 0.5028, 0.8687], ["O", 0.8343, 0.158, 0.6375], ["Y", 0.0079, 0.3412, 0.668], ["Y", 0.906, 0.1694, 0.8136], ["O", 0.0167, 0.5034, 0.6364], ["O", 0.1965, 0.336, 0.9664], ["N", 0.3366, 0.1615, 0.6351], ["N", 0.0281, 0.9962, 0.6378], ["Y", 0.9562, 0.5244, 0.7982], ["O", 0.4255, 0.4923, 0.7161], ["N", 0.3048, 0.5025, 0.861], ["O", 0.96, 0.5037, 0.7457], ["N", 0.4937, 0.7757, 0.7566], ["Y", 0.4484, 0.3005, 0.7166], ["Y", 0.653, 0.4399, 0.8721], ["O", 0.1695, 0.296, 0.6365], ["O", 0.2849, 0.638, 0.9623], ["O", 0.6424, 0.8062, 0.9624], ["O", 0.3483, 0.0822, 0.7363], ["Y", 0.5702, 0.9025, 0.9289], ["Si", 0.0578, 0.227, 0.7446], ["O", 0.0829, 0.4016, 0.927], ["O", 0.6622, 0.7325, 0.678], ["N", 0.8304, 0.6933, 0.6341]]}, "definitions": "The barrier for holes is the channel's valence edge less the insulator's, and that for electrons is the insulator's conduction edge less the channel's. By our own rule, the glass's valence edge passes over one filled level for every 20 anions, which in oxides usually puts it 0.2 to 0.7 eV under the highest, and with nitrogen can put it further. Its conduction edge passes over up to as many empty levels that are spread over fewer than ten atoms.", "run_times": ["r²SCAN and HSE06 on the channel's crystal (8 atoms): 8 s on 16 vCPUs (Intel Xeon).", "melt, quench and vibrations of the glass with PET-MAD, 6 runs (107 atoms): 1,632 to 2,508 s each on 4 vCPUs (AMD EPYC).", "r²SCAN relaxation of the glass in the DFT code, 6 runs (107 atoms): 101 to 307 s each on 16 vCPUs (AMD EPYC, Intel Xeon).", "levels of the glass in the DFT code, once with HSE06 and twice with dielectric-dependent PBE0, 6 runs (107 atoms): 181 to 461 s each on 16 vCPUs (AMD EPYC, Intel Xeon).", "melt and quench of the insulator on the channel with PET-MAD, 10 runs (281 atoms): 1,162 to 1,492 s each on 16 vCPUs (AMD EPYC).", "r²SCAN relaxation of the stack in the DFT code, 10 runs (377 atoms): 168 to 832 s each on 16 vCPUs (AMD EPYC, Intel Xeon)."]}